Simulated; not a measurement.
{"formula": "KYSiS4", "space_group": "P2_1", "property": "elastic stiffness", "method": {"name": "r²SCAN, from the stresses under strains of about 1% with the atoms relaxed, at 0 K", "program": "dft", "known_error": "In our tests of r²SCAN on semiconductors and insulators without moments, the bulk modulus was typically 6% from the measured one (167 crystals), and the shear modulus 4%, mostly too high (57)."}, "notes": ["The constants are the independent ones, in Voigt's notation, with x along a and y in the plane of a and b.", "The first three moduli are a polycrystal's, as Hill's means of Reuss's and Voigt's bounds, and they give the sound speeds and the Debye temperature. The hydrostatic bulk modulus is a single crystal's, in the limit of zero pressure. The minimum conductivity is Cahill's estimate of what vibrations alone would carry in the same solid fully disordered, at high temperature, and isn't the crystal's.", "An elastically stable crystal can still have unstable vibrations.", "The remaining notes are on the crystal's structure and ground state.", "The gap in r²SCAN is typically 20 to 30% too narrow, by our tests."], "structure": {"cell": {"a": 6.408, "b": 6.622, "c": 8.594, "beta": 107.49}, "sites": [["K", "2a", 0.232, 0, 0.4353], ["Y", "2a", 0.2702, 0.0217, 0.9499], ["Si", "2a", 0.2785, 0.4846, 0.1751], ["S", "2a", 0.0791, 0.4311, 0.9324], ["S", "2a", 0.0816, 0.4856, 0.3308], ["S", "2a", 0.4759, 0.7489, 0.2018], ["S", "2a", 0.4814, 0.7526, 0.7783]], "relaxed_in": "r²SCAN", "starting_structure": "a calculated one from the Materials Project"}, "values": {"bulk_modulus_GPa": 27.4, "shear_modulus_GPa": 16.4, "young_modulus_GPa": 41.1, "poisson_ratio": 0.25, "elastically_stable": true, "elastic_constants_GPa": {"C11": 77.2, "C12": 14.8, "C13": 12.3, "C22": 70.4, "C23": 9.1, "C33": 40.0, "C44": 9.0, "C55": 12.6, "C66": 18.7, "C15": -8.8, "C25": 0.0, "C35": -1.0, "C46": -0.3}, "density_g_per_cm3": 2.72, "hydrostatic_bulk_modulus_GPa": 25.8, "bulk_modulus_bounds_GPa": [25.8, 28.9], "shear_modulus_bounds_GPa": [14.7, 18.2], "universal_anisotropy_index": 1.3, "bulk_over_shear_modulus": 1.66, "young_moduli_along_x_y_z_GPa": [65.5, 66.1, 37.4], "linear_compressibilities_along_x_y_z_per_TPa": [8.73, 9.75, 20.3], "longitudinal_sound_speed_km_per_s": 4.26, "transverse_sound_speed_km_per_s": 2.46, "mean_sound_speed_km_per_s": 2.73, "debye_temperature_K": 279, "minimum_lattice_thermal_conductivity_W_per_m_K": 0.6}, "ground_state": {"method": "r²SCAN", "program": "dft", "energy_above_hull_meV_per_atom": 0, "magnetic_order": "none"}, "run_times": {"this_property": ["r²SCAN relaxation in a fixed cell for the elastic constants, 9 runs (14 atoms, 60 k-points): from 17 s to 28 s (both of those: 5 steps) on 16 vCPUs (AMD EPYC), summing to 3.4 min."]}}